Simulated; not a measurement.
{"material": "amorphous Al oxynitride with 40% N", "nominal_atomic_percent": {"Al": 44.44, "N": 22.22, "O": 33.33}, "how_its_cells_were_made": "The learned potential PET-MAD-S 1.6 cooled 6 melts of about 99 atoms (starting temperature 3400 to 4000 K) at 75 to 89 K/ps, with its pressure corrected to DFT's, to 45% of their starting temperature, and then to 300 K in a few ps. VASP, in r²SCAN+rVV10 without spin, then relaxed each glass's atoms and volume at 0 K. Springs kept the hot anions from pairing. So fast a quench leaves more disorder than a real glass has, and the composition may really crystallise or unmix.", "cell": "Number 5 of 6. One cell's values scatter about the glass's.", "atoms_in_the_cell": {"Al": 44, "N": 22, "O": 33}, "structure": {"method": "A learned potential's quench, last relaxed in r²SCAN+rVV10 by our DFT code.", "cubic_cell_side_angstrom": 10.253, "positions_angstrom": {"Al": [[1.97, 2.54, 4.33], [0.52, 7.69, 5.26], [6.98, 2.57, 3.34], [4.23, 1.43, 2.71], [3.03, 9.88, 5.01], [6.78, 8.36, 9.27], [7.34, 5.03, 9.18], [5.19, 3.6, 0.25], [8.6, 4.57, 1.49], [9.81, 5.79, 7.58], [1.05, 5.42, 3.14], [9.47, 3.33, 4.13], [4.57, 4.23, 7.54], [9.88, 0.98, 8.7], [0.05, 2.83, 6.89], [3.15, 6.84, 3.94], [9.76, 1.69, 1.59], [3.84, 8.78, 2.16], [1.32, 9.95, 2.96], [4.7, 0.45, 10.1], [8.44, 6.33, 3.79], [0.33, 8.31, 8.11], [8.07, 0.59, 6.63], [1.81, 3.66, 8.6], [5.16, 1.78, 5.78], [2.12, 3.17, 1.34], [7.78, 7.03, 6.61], [8.73, 9.36, 3.63], [6.24, 6.43, 1.24], [1.74, 10.09, 0.23], [5.94, 4.91, 4.85], [4.29, 4.66, 2.68], [0.31, 5.55, 0.05], [6.49, 9.83, 1.93], [5.19, 9.6, 7.23], [2.82, 1.34, 7.89], [5.75, 7.76, 3.99], [3.36, 7.29, 7.85], [3.14, 5.93, 0.55], [2.15, 5.05, 6.03], [7.3, 2.04, 0.39], [9.18, 9.74, 0.56], [0.1, 0.41, 5.54], [7.53, 3.56, 6.67]], "N": [[1.1, 1.96, 8.16], [9.74, 10.19, 2.33], [6.96, 6.56, 4.93], [2.15, 9.04, 1.64], [4.0, 8.52, 4.07], [9.63, 7.37, 6.65], [1.89, 4.51, 10.24], [8.83, 3.02, 2.45], [1.19, 9.4, 4.81], [8.86, 1.29, 10.23], [8.59, 2.24, 7.38], [4.76, 0.01, 1.59], [0.8, 4.5, 7.23], [0.24, 9.54, 9.55], [1.65, 6.31, 4.79], [7.97, 5.26, 7.43], [2.76, 5.91, 2.35], [5.68, 3.59, 6.23], [2.69, 0.99, 3.65], [3.95, 3.01, 1.68], [3.8, 0.59, 6.49], [0.34, 2.22, 5.16]], "O": [[0.14, 6.72, 9.04], [7.3, 8.43, 7.62], [1.37, 3.58, 2.96], [6.98, 1.3, 2.0], [3.48, 7.08, 9.58], [9.71, 10.17, 7.18], [5.6, 4.46, 8.93], [4.88, 5.29, 1.01], [7.84, 3.19, 4.88], [8.65, 0.2, 4.99], [9.02, 4.73, 9.98], [3.08, 0.47, 9.45], [7.65, 5.96, 2.2], [10.18, 5.64, 1.75], [5.39, 7.68, 2.08], [4.67, 8.0, 6.94], [2.9, 3.65, 5.26], [7.5, 9.09, 0.56], [4.56, 5.8, 4.19], [5.96, 4.06, 3.26], [3.43, 5.56, 7.19], [1.24, 1.64, 1.01], [7.01, 3.82, 0.58], [6.85, 6.68, 9.86], [7.0, 9.04, 3.42], [5.47, 1.64, 4.04], [6.33, 0.57, 6.54], [1.91, 8.15, 7.37], [9.65, 5.08, 4.17], [5.48, 9.55, 9.03], [9.44, 7.77, 3.89], [3.45, 3.02, 8.21], [5.67, 1.91, 9.89]]}}, "density": {"method": "The volume that VASP's r²SCAN+rVV10 gave after the learned potential's quench.", "known_error": "It was 4% from the measured density (root mean square) in 45 oxide glasses and dense films.", "g_per_cm3": 3.12}, "thermal_conductivity": {"method": "Calculated by the harmonic theory of Allen and Feldman, in r²SCAN+rVV10 without spin, by our plane-wave PAW DFT code. That relaxed the cell's atoms again at its volume, to 0.003 eV/Å, and found its force constants by perturbation theory, at 500 eV and Γ. They were interpolated to 4×4×4 wavevectors, with the long-ranged forces of the Born charges. A mode's diffusivity sums its couplings to the others by the heat flux, and we gave that sum's delta function a Gaussian's standard deviation of 1.7 meV, which is four spacings of the lower half of the modes. The modes have Bose–Einstein statistics, and the structure is frozen at every temperature. Anharmonicity, the long free paths of sound waves, any electrons' heat and a film's interfaces are left out.", "known_error": "It usually reads low, and it failed its check on films. For about 55 bulk oxide glasses at room temperature, it gave a median 0.8 of the measured value, and 0.65 to 1.1 for eight in ten. About a quarter of those were measured as diffusivities, which we multiplied by our own heat capacities. For 19 oxide and nitride films the median was 0.8 too, but that range was 0.5 to 1.6, and it predicted the changes between one laboratory's films no better than assuming none. In–Zn and In–Ga–Zn oxides read 0.45 to 0.75, and no oxide of Hf or Zr could be checked. Other temperatures are nearly unchecked, and the cold values can be much lower still, as Si₃N₄'s was at 100 K.", "cautions": ["Some of these results are doubtful; see the notes after them."], "at_300_k_w_per_m_k": 1.54, "along_x_y_and_z_at_300_k_w_per_m_k": [1.71, 1.41, 1.49], "by_temperature_w_per_m_k": {"100 K": 0.568, "150 K": 0.92, "200 K": 1.19, "250 K": 1.39, "300 K": 1.54, "400 K": 1.73, "500 K": 1.83, "600 K": 1.9}, "notes_on_the_results": {"cautions": ["In this cell, halving or doubling the Gaussian changes the value at 100 K by 12%."]}}, "dielectric_response": {"method": "Perturbation theory in r²SCAN+rVV10 by our DFT code, on a shifted 2×2×2 mesh, with the ions' part from the harmonic modes at Γ. One soft mode can dominate that part in a cell.", "known_error": "These weren't themselves checked against measurements. In 356 oxide cells both constants were a median 2% above those of a method in VASP, whose static constant erred by about 25% against measured oxides. That one was 1.6 to 1.8 times too high for five of nine films with much La or Zr, and only 0.4 to 0.6 of the four highest measured constants, those of Nb₂O₅, SrTa₂O₆, LaLuO₃ and a bismuth borate.", "electronic_dielectric_constant": 3.43, "static_dielectric_constant": 10.3, "mean_born_charges_e": {"Al": 2.66, "N": -2.3, "O": -2.01}}, "run_times": ["r²SCAN+rVV10 relaxation, perturbation theory with a field and Allen–Feldman sums in our DFT code (99 atoms): 364 s on 16 vCPUs (Intel Xeon)."]}